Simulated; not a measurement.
{"formula": "NiCo3O8", "space_group": "R-3m", "property": "phonon spectrum", "method": {"name": "harmonic phonons by finite displacements in r²SCAN+U+rVV10", "program": "The DFT code for the forces and phonopy 4.13 for the interpolation, with our own scripts for the force constants and sums", "known_error": "In our tests of r²SCAN on magnetic insulators, mostly with a U, the highest optical frequency at Γ, without any longitudinal shift, was typically 1% from the measured one and at worst 35% (17 crystals), and the entropy, which lacks the spins' part, up to 22% too low (4)."}, "notes": ["The force constants are from frozen waves at 6 distinct wavevectors, on a superlattice that is at least 10 Å across.", "Its magnetic state has less symmetry than its space group, as has any distortion that comes with it, which can split modes, and where it makes two kinds of one named point, the softer is listed.", "The LO–TO splitting is from Born charges and ε∞ found by perturbation theory with PBEsol+U, on the crystal as relaxed in PBEsol+U, with a U of 3.32 eV on Co and 6.2 eV on Ni, so the longitudinal modes and the highest frequency are less sure than the rest.", "The optical frequencies at Γ are without the shift of the longitudinal modes.", "The sums over the modes are given whether or not the crystal survives to each temperature, and leave out anharmonicity, thermal expansion and the spins' part.", "An instability between the calculated wavevectors could be missed, as could a weak one to a uniform strain.", "The Debye temperature is that of a Debye spectrum with the same mean frequency, and can lie far from the usual one, which rests on the sound waves.", "Wavevectors q are in the reciprocal axes of the conventional cell.", "The remaining notes are on the crystal's structure and ground state.", "In our tests on oxides, the gap in r²SCAN with a U missed measured ones by 0.5 eV on average, and was about as often too wide as too narrow.", "r²SCAN+U+rVV10 can choose the wrong magnetic order, or give one to a crystal that really has none."], "caution": "Some of these results are doubtful; see the notes after them.", "structure": {"cell": {"a": 5.595, "c": 13.104}, "sites": [["Ni", "3a", 0, 0, 0], ["Co", "9e", 0.5, 0, 0], ["O", "6c", 0, 0, 0.2627], ["O", "18h", 0.1657, 0.8343, 0.0712]], "relaxed_in": "r²SCAN+U+rVV10 (U = 2.4 eV on Ni and 2.3 eV on Co)", "starting_structure": "a calculated one from the Materials Project"}, "values": {"has_imaginary_modes": false, "highest_frequency_cm-1": 711, "optical_frequencies_at_gamma_cm-1": [209, 217, 235, 313, 314, 318, 427, 431, 438, 440, 440, 441, 445, 484, 487, 538, 539, 550, 565, 568, 575, 578, 581, 596, 602, 608, 616, 618, 618, 619, 631, 633, 651], "highest_longitudinal_frequency_at_gamma_cm-1": 711, "frequencies_at_zone_boundary_cm-1": {"q = (0, 0, 3/2)": [36, 37, 79, 215, 223, 245, 312, 313, 317, 432, 436, 439, 442, 452, 453, 458, 488, 492, 537, 537, 542, 558, 562, 572, 577, 581, 584, 603, 609, 614, 614, 614, 622, 626, 628, 660], "q = (1/2, 0, 1/2)": [110, 113, 172, 178, 191, 206, 268, 271, 334, 340, 391, 391, 457, 460, 514, 514, 520, 530, 539, 545, 549, 553, 562, 563, 569, 581, 588, 591, 591, 592, 598, 605, 634, 634, 692, 693], "q = (0, 1/2, 1)": [113, 116, 178, 182, 198, 215, 268, 270, 332, 337, 395, 396, 448, 452, 519, 520, 526, 537, 543, 543, 552, 559, 564, 566, 572, 574, 579, 587, 589, 594, 595, 604, 637, 638, 676, 678]}, "dispersion_cm-1": {"(ζ, 0, 0)": {"ζ = 0": [0, 0, 0, 209, 217, 235, 313, 315, 318, 427, 431, 438, 440, 440, 441, 445, 484, 487, 538, 539, 550, 566, 569, 576, 578, 582, 596, 607, 616, 618, 619, 619, 631, 632, 651, 706], "ζ = 3/4*": [72, 90, 149, 188, 206, 223, 262, 319, 326, 373, 409, 415, 455, 462, 472, 487, 508, 516, 538, 548, 553, 555, 564, 569, 573, 576, 585, 594, 601, 605, 607, 625, 628, 632, 664, 676], "ζ = 3/2": [113, 116, 178, 182, 198, 215, 268, 270, 332, 337, 395, 396, 448, 452, 519, 520, 526, 537, 543, 543, 552, 559, 564, 566, 572, 574, 579, 587, 589, 594, 595, 604, 637, 638, 676, 678]}, "(ζ, ζ, 0)": {"ζ = 0": [0, 0, 0, 209, 217, 235, 313, 315, 318, 427, 431, 438, 440, 440, 441, 445, 484, 487, 538, 539, 550, 566, 568, 576, 578, 581, 596, 608, 616, 618, 619, 619, 631, 632, 651, 705], "ζ = 1/3*": [124, 129, 130, 208, 224, 227, 233, 297, 300, 302, 402, 407, 472, 475, 501, 506, 510, 513, 540, 544, 546, 560, 561, 565, 580, 583, 586, 590, 592, 597, 598, 608, 632, 666, 668, 674], "ζ = 1/2": [115, 117, 179, 187, 193, 215, 272, 276, 333, 342, 376, 393, 454, 461, 513, 520, 530, 533, 544, 547, 550, 558, 559, 566, 571, 574, 576, 585, 589, 595, 600, 603, 638, 641, 676, 680]}, "(0, 0, ζ)": {"ζ = 0": [0, 0, 0, 209, 217, 235, 313, 314, 318, 427, 432, 438, 440, 440, 441, 445, 484, 487, 538, 539, 550, 565, 568, 575, 581, 581, 596, 602, 609, 618, 619, 619, 622, 631, 633, 654], "ζ = 3/4*": [25, 26, 56, 212, 220, 240, 313, 314, 317, 431, 432, 439, 440, 446, 447, 452, 486, 489, 538, 538, 546, 562, 566, 574, 580, 581, 590, 603, 609, 614, 615, 616, 623, 629, 630, 657], "ζ = 3/2": [36, 37, 79, 215, 223, 245, 312, 313, 317, 432, 436, 439, 442, 452, 453, 458, 488, 492, 537, 537, 542, 558, 562, 572, 577, 581, 584, 603, 609, 614, 614, 614, 622, 626, 628, 660]}}, "density_of_states": {"bin_width_cm-1": 40, "percent_of_modes": [0, 2, 2, 3, 4, 6, 2, 4, 3, 3, 4, 7, 7, 15, 21, 10, 5, 2]}, "mean_frequency_cm-1": 462, "mean_frequency_by_element_cm-1": {"Ni": 375, "Co": 350, "O": 515}, "debye_temperature_of_the_mean_frequency_K": 886, "widest_gap_cm-1": 0, "zero_point_energy_meV_per_atom": 85.9, "vibrational_free_energy_meV_per_atom": {"50 K": 86, "100 K": 85, "200 K": 80, "298 K": 70, "600 K": 8, "1000 K": -129}, "vibrational_entropy_J_per_K_mol_atoms": {"50 K": 0.6, "100 K": 2.2, "200 K": 7.1, "298 K": 12.7, "600 K": 26.5, "1000 K": 38.4}, "isochoric_heat_capacity_J_per_K_mol_atoms": {"50 K": 1.2, "100 K": 3.9, "200 K": 11.2, "298 K": 16.5, "600 K": 22.3, "1000 K": 23.9}, "isochoric_specific_heat_at_298_K_J_per_g_K": 0.544, "mean_on_site_force_constant_N_per_m": {"Ni": 604, "Co": 538, "O": 267}, "rms_displacement_along_one_axis_at_298_K_Å": null, "rms_displacement_along_one_axis_at_0_K_Å": null, "rms_displacement_by_axis_at_298_K_Å": null}, "ground_state": {"method": "r²SCAN+U+rVV10", "program": "dft", "energy_above_hull_meV_per_atom": 189, "magnetic_order": "antiferromagnetic"}, "notes_on_the_results": {"notes": ["No mode is imaginary at the wavevectors that were calculated. Between them the interpolation dips to 11i cm⁻¹ in a few modes, which is probably its own error.", "The zone's boundary is listed only where a wave doubles the cell. The softest mode there has 49% of its kinetic energy on Co, 35% on O and 16% on Ni, and moves the atoms mostly perpendicular to c.", "The spectrum has no gap wider than 6 cm⁻¹.", "The displacements are unsettled and may be far off, and the sums at 50 to 200 K are less sure than the rest, since they rest on the longest waves, which the interpolation makes too soft.", "The forces are those of its calculated antiferromagnetic order at 0 K.", "The dispersion's lines are in the reciprocal axes of the conventional cell, and run from Γ up to the wave that doubles the primitive cell. A point with * is interpolated, which is least sure for the lowest branches, and can make a real mode imaginary. At ζ = 0 the longitudinal modes have their shift for that direction. The moments make some equivalent directions unlike. Each line is only one of those, and its indices don't say which. Here the interpolation may well make the lowest modes too soft.", "The remaining notes are on the crystal's structure and ground state.", "In its magnetic order, a distortion strains the crystal by up to 0.4%, which is averaged out in the structure that is given."]}, "run_times": {"this_property": ["r²SCAN+U+rVV10 single point, 101 runs (spin-polarised): from 20 s (24 atoms, 108 k-points) to 3.0 min (48 atoms, 54 k-points) on 16 vCPUs, summing to 83 min.", "PBEsol+U single point, 4 runs (24 atoms, spin-polarised): from 7 s (24 k-points, light settings) to 23 s (48 k-points) on 4 vCPUs (AMD EPYC), summing to 53 s.", "PBEsol+U single point (24 atoms, 192 k-points, spin-polarised): 15 s on 16 vCPUs (AMD EPYC).", "PBEsol+U search for the lowest filling of the orbitals, 2 runs (24 atoms, 15 k-points, spin-polarised, light settings): 9 to 71 s each on 4 vCPUs (AMD EPYC).", "PBEsol+U relaxation, 3 runs (24 atoms, spin-polarised): from 12 s (72 k-points, 2 steps) to 30 s (98 k-points, 11 steps) on 16 vCPUs (AMD EPYC), summing to 66 s.", "PBEsol+U single point with band energies, 3 runs (24 atoms, 160 k-points, spin-polarised): from 15 s (bands at 43 k-points) to 43 s (bands at 161 k-points) on 16 vCPUs, summing to 75 s.", "PBEsol+U DFPT permittivity and Born charges with their ground state (24 atoms, 100 k-points, further k-points of its own for the field's response, spin-polarised): 5.2 min on 16 vCPUs (Intel Xeon).", "phonopy, phonon spectrum and thermal properties from given force constants (12 atoms): 5 s on 4 vCPUs (AMD EPYC).", "phonopy, phonon density of states from given force constants (12 atoms): 3 s on 4 vCPUs (AMD EPYC).", "phonopy, phonon dispersion from given force constants (12 atoms): 1 s on 4 vCPUs (AMD EPYC).", "Together these used 24 vCPU-hours."]}}